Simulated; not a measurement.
{"formula": "Ti4MoRh3", "space_group": "I4/mmm", "property": "relaxed structure and formation energy", "method": {"name": "r²SCAN", "program": "dft", "known_error": "On alloys and other crystals with few anions or none in our tests, it missed measured formation enthalpies by 0.05 eV per atom and volumes by 1.5% on average. Its competing phases and elements may have used one too. Put on one zero, their energies agreed within 0.13 meV per atom in nine of ten, but about one magnetic run in fifty ended in another state."}, "notes": ["A learned potential took the relaxation's first steps, and DFT finished it. No distortion of lower symmetry was looked for, except any that an order of spins or orbitals brings, so the crystal may be unstable against one.", "The hull is built from a list of measured and predicted phases of these elements, in the same method. Most of those were relaxed by a learned potential and then loosely by DFT, which in a few left the potential's cell as it was.", "In our tests the cohesive energies of 22 transition metals missed by 0.4 eV per atom on average, and a compound carries its elements' errors in proportion.", "The states at the Fermi level are averaged over about 0.1 eV.", "A label such as Rh1 counts that element's sites, in the structure's order.", "The formation energy is relative to ω-Ti (lower in r²SCAN than its usual form), bcc Mo and fcc Rh.", "Our list of phases has no other structure of this formula, so none was compared."], "structure": {"cell": {"a": 4.394, "c": 12.301}, "sites": [["Ti", "8g", 0, 0.5, 0.1239], ["Mo", "2a", 0, 0, 0], ["Rh", "2b", 0, 0, 0.5], ["Rh", "4e", 0, 0, 0.2526]], "relaxed_in": "r²SCAN", "before_relaxation": {"source": "a guess, made by putting other elements into another crystal's structure, and relaxing or resizing it with learned potentials", "space_group": "I4/mmm", "cell": {"a": 4.395, "c": 12.351}, "sites": [["Ti", "8g", 0, 0.5, 0.1223], ["Mo", "2a", 0, 0, 0], ["Rh", "2b", 0, 0, 0.5], ["Rh", "4e", 0, 0, 0.2523]]}}, "values": {"formation_energy_eV_per_atom": -0.732, "energy_above_hull_meV_per_atom": 0, "cohesive_energy_eV_per_atom": 5.82, "band_gap_eV": 0.0, "states_at_fermi_level_per_eV_per_atom": 0.55, "unenhanced_sommerfeld_coefficient_mJ_per_K2_per_mol_of_atoms": 1.31, "density_g_per_cm3": 8.34, "volume_Å3_per_atom": 14.84, "magnetic_order": "none", "dimensions_of_bonding": 3, "is_polar": false, "nearest_neighbours_Å": {"Ti–Mo": 2.67, "Ti–Rh": 2.67}, "neighbours": {"Ti": "6 Rh (4 at 2.67 and 2 at 2.71 Å), 2 Mo at 2.67 Å and 6 Ti (1 at 3.05, 1 at 3.10 and 4 at 3.11 Å)", "Mo": "8 Ti at 2.67 Å and 6 Rh at 3.11 Å", "Rh1": "8 Ti at 2.67 Å, 2 Rh at 3.04 Å and 4 Mo at 3.11 Å", "Rh2": "8 Ti (4 at 2.67 and 4 at 2.71 Å), 5 Rh (1 at 3.04 and 4 at 3.11 Å) and 1 Mo at 3.11 Å"}, "lowest_mixture_of_other_formulas": [{"formula": "Ti6MoRh5", "space_group": "Cmmm", "share_of_atoms": 0.5, "formation_energy_eV_per_atom": -0.752, "structure_is_from": "Alexandria"}, {"formula": "Ti3MoRh2", "space_group": "P-3m1", "share_of_atoms": 0.5, "formation_energy_eV_per_atom": -0.692, "structure_is_by_analogy": true}], "energy_above_that_mixture_meV_per_atom": -11}, "notes_on_the_results": {"notes": ["The relaxed crystal is itself among the listed phases, one built by analogy with a form of Ti₄MoIr₃.", "No lower state came from starting with parallel or opposed spins."]}, "run_times": {"relaxation_and_ground_state": ["The learned potential PET-MAD, first guess at the structure, which DFT may not use (8 atoms): 26 s on 4 vCPUs (AMD EPYC).", "r²SCAN single point, 9 runs: from 9 s (8 atoms, 72 k-points, spin-polarised) to 25 s (16 atoms, 128 k-points, spin-polarised, light settings) on 4 vCPUs (AMD EPYC), summing to 2.5 min.", "r²SCAN single point, 2 runs (16 atoms, 128 k-points, spin-polarised, light settings): 8 to 14 s each on 16 vCPUs (AMD EPYC).", "r²SCAN relaxation (8 atoms, 288 k-points, 5 steps): 27 s on 4 vCPUs (AMD EPYC).", "r²SCAN single point with band energies (8 atoms, 400 k-points, bands at 172 k-points): 22 s on 4 vCPUs (AMD EPYC).", "Together these used 21 vCPU-minutes."]}}